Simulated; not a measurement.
{"formula": "Nb12InAl3", "space_group": "Pmmm", "property": "orbital make-up of the electronic states", "method": {"name": "r²SCAN, with Löwdin's projections of the states", "program": "our DFT code", "known_error": "In our tests on 61 crystals, our DFT code and VASP agreed within 0.05 eV on a centre and 1 point on a share nine times in ten, but another choice of orbitals often changes a share by 10 to 60% of itself, and typically moves a centre by 0.1 eV, or by 0.3 for an early metal's d and 0.7 for a metal's p."}, "notes": ["Our DFT code projects the states on free atoms' orbitals, made orthogonal by Löwdin's method, and our own script averages over energy, so counts and shares are approximate.", "A shell's centre is the mean energy of the middle 80% of its filled states, over all its element's atoms, and its marks are the means around their 10% and 90% points. Its count includes its share of the bonds, so a formally empty shell has one too.", "Energies are from the Fermi level, and states are counted down to −17 eV. A shell may have gaps between its marks, so its centre is a mean and needn't be a level. Weight in a distant band can pull a mark far out, and the centre too.", "Densities of states are of both spins, and are converged to about 5%, except beside narrow peaks and in dips. Those at the Fermi level are averaged over about 0.1 eV, so beside a steep edge they take in its tail.", "The rest of the states lies in shells that aren't named, such as most elements' outer s, or in no orbital, as between the atoms. Most metals' empty p shells aren't projected on, so their neighbours' counts and shares take in part of that weight.", "These states are calculated without spin–orbit coupling, which would split In 5p."], "values": {"filled_shells": {"Nb 4d": {"electrons_per_atom": 4.3, "centre_eV": -1.82, "lower_mark_eV": -3.9, "upper_mark_eV": -0.3}, "In 5s": {"electrons_per_atom": 1.0, "centre_eV": -6.54, "lower_mark_eV": -7.5, "upper_mark_eV": -3.5}, "In 5p": {"electrons_per_atom": 2.3, "centre_eV": -2.58, "lower_mark_eV": -4.3, "upper_mark_eV": -0.7}, "Al 3p": {"electrons_per_atom": 2.2, "centre_eV": -2.5, "lower_mark_eV": -4.1, "upper_mark_eV": -0.7}}, "states_at_the_fermi_level_per_eV_per_atom": 1.31, "mean_states_per_eV_per_atom_in_ranges_from_the_fermi_level": {"−1.5 to 0 eV": 0.97, "−0.3 to 0 eV": 1.11, "0 to 0.3 eV": 1.32, "0 to 1.5 eV": 0.61}, "shares_at_the_fermi_level_percent": {"Nb 4d": 82, "Al 3p": 6, "In 5p": 2, "the rest": 9}, "states_at_the_fermi_level_per_eV_per_atom_of_its_element": {"Nb 4d": 1.44, "In 5s": 0.037, "In 5p": 0.48, "Al 3p": 0.42}}, "structure": {"cell": {"a": 5.202, "b": 5.243, "c": 10.408}, "sites": [["Nb", "2i", 0.239, 0, 0], ["Nb", "2j", 0.2588, 0, 0.5], ["Nb", "2r", 0, 0.5, 0.1321], ["Nb", "2r", 0, 0.5, 0.3739], ["Nb", "4v", 0.5, 0.2451, 0.2575], ["In", "1f", 0.5, 0.5, 0], ["Al", "1h", 0.5, 0.5, 0.5], ["Al", "2q", 0, 0, 0.2499]], "relaxed_in": "r²SCAN", "starting_structure": "a calculated one from the Materials Project"}, "ground_state": {"method": "r²SCAN", "program": "our DFT code", "energy_above_hull_meV_per_atom": 34, "magnetic_order": "none"}, "notes_on_the_results": {"notes": ["Within 1.5 eV of the Fermi level the density of states, per eV and atom and averaged over about 0.1 eV, is highest (1.39) at −0.45 eV. It stays above half of that from −0.72 to +0.38 eV. Within 1.5 eV of the Fermi level it is lowest (0.29) at +0.70 eV."]}, "run_times": {"this_property": ["Our DFT code, r²SCAN single point with density of states (16 atoms, 196 k-points, 1,183-point k-mesh for the density of states): 49 s on 16 vCPUs (Intel Xeon)."]}}